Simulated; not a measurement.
{"fragment": "Sc(cyclo[CCHCHCHCH])", "formula": "ScC5H4", "face": "ScSi(010)", "about": "Part of a network of reactions for the thermal atomic layer deposition of ScSi on itself. The slab was cut from the crystal at rev-vdW-DF2's lattice (a = 3.975, b = 9.870, c = 3.658 Å), and is 7.6 Å thick, with its lowest 50% of atoms held and Sc and Si outermost. In rev-vdW-DF2 it had the lowest surface energy of 26 endings of 9 low-index faces that aren't polar, each in its smallest cell, at chemical potentials midway between those of the film's equilibria with its two neighbouring solids. In rev-vdW-DF2's tests of this slab with Cl, CO and an adatom, a finer k-mesh than the energies' moved an energy of adsorption by up to 0.01 eV (0.6%), a wider cell (where the site was the same) by 0.007 eV (0.3%), and more held layers by 0.02 eV (1.1%), where the percentages are of those energies' mean size. Its low work function can bring the program's warning of density in the vacuum, but 7.5 Å more vacuum moved the energies of HN(CH₃)₂, CH₃ and Br by at most 0.001 eV (0.1% of their binding).", "method": "Plane-wave PAW DFT. rev-vdW-DF2 made the structures and vibrations, from starts that learned potentials proposed, and r²SCAN+rVV10, optB88-vdW and RPBE are single points on those structures. optB88-vdW is close kin to rev-vdW-DF2, so their agreement shows little, and RPBE has no dispersion, so it binds large fragments too weakly. A star marks what is adsorbed. Each fragment is alone in its cell on a clean face, where a film that grows is crowded and rough. Energies are electronic, with no zero-point energy unless they say so. The slab is Sc32Si32, with its lowest 32 atoms held, in a cell of 1.16 nm² by 25 Å, with a dipole correction. Its k-mesh is 2×2 shifted for structures and 3×3 for energies, which are extrapolated from a Gaussian smearing of 0.2 eV. Each energy had a search for lower electronic states. rev-vdW-DF2's also tested for a magnet, and the other methods have spin only where it found one. Free molecules and solids were relaxed in rev-vdW-DF2 too, in cells and meshes of their own, and each method has one cutoff for them and the slab. Atoms count as bonded within 1.22 times the sum of their covalent radii plus 0.1 Å, and hollows of different stacking aren't told apart. Wavenumbers are with the slab held still, so by the reduced mass the stretch of a bond to one of its atoms is too low, by up to about half where that atom is much the lighter.", "search": "The learned potential PET-MAD relaxed 112 starts, which were made by docking it at random sites. It then tried 96 changes to the lowest. Another learned potential relaxed 144 more starts. DFT relaxed 5 of the proposed structures.", "known_errors": ["Against 9 binding energies of H, O and small molecules on Ru, Rh and Ir, derived from measurements, the mean absolute error was 0.33 eV (29% of the mean size) in rev-vdW-DF2, 0.49 (43%) in r²SCAN+rVV10, 0.33 (29%) in optB88-vdW and 0.29 (25%) in RPBE. In rev-vdW-DF2, all of them were too strong. RPBE's error is mostly that of NH₃ and two alkanes, which it binds too weakly or not at all. In rev-vdW-DF2, 7 differences between them of over 0.2 eV (0.61 on average) were 25% off, and 100% had the right sign. So rev-vdW-DF2 missed our pass mark (0.2 eV and 25%, with differences under 50% off and 85% right in sign). Trends between faces are barely tested. No measured case had a halogen, a precursor or a large ligand, or was on Mo or a compound.", "In all 26 whole reactions that were checked against tabulated enthalpies (of metal halides, carbonyls and RuO₄), all four methods put the way from the gaseous precursor to the film too far uphill, by a mean 1.6 to 1.9 eV a molecule (47% to 57% of the mean size). Their spread doesn't show this error, and how it's shared among the steps is unknown.", "A random 75 early fragments were searched again, about three times as hard and from another seed. In rev-vdW-DF2 that found a state over 0.1 eV lower (3% of a mean formation energy) in 6 of them, by at most 0.8 eV. The larger ones among them had had about 50 to 65 starts on PET-MAD, where later ones have 112."], "formation_energy_eV": {"reaction": "Sc(solid) + 5 CH4(g) → Sc(cyclo[CCHCHCHCH])* + 8 H2(g)", "rev-vdW-DF2": 4.76, "r²SCAN+rVV10": 5.3, "optB88-vdW": 4.66, "RPBE": 6.16, "range": "1.50 eV, 29% of their mean size (0.64 eV without RPBE)", "signs": "agree"}, "in_rev-vdW-DF2": {"bonded": "Sc to 4 Sc and 1 Si; C to 2 Sc; C to 1 Sc (×2)", "bonds_to_the_slab_Å": {"Sc1–Si(s)": [2.66], "Sc1–Sc(s)": [3.22, 3.22, 3.47, 3.47], "C2–Sc(s)": [2.33, 2.33], "C3–Sc(s)": [2.56], "C9–Sc(s)": [2.56]}, "own_bonds_Å": {"Sc1–C2": 2.4, "Sc1–C3": 2.41, "C2–C3": 1.44, "Sc1–C5": 2.49, "C3–C5": 1.43, "Sc1–C7": 2.49, "C5–C7": 1.41, "Sc1–C9": 2.41, "C2–C9": 1.44, "C7–C9": 1.43}, "bader_charge_e": -0.46, "bader_charges_e": {"Sc1": 0.92, "C2": -0.58, "C3": -0.27, "C5": -0.15, "C7": -0.15, "C9": -0.27}, "work_function_eV": {"clean": 2.93, "with_it": 3.03}, "d_band_centre_of_the_bonded_atoms_when_clean_eV": 1.38, "moment_of_the_cell_μB": 0.0, "largest_move_of_a_slab_atom_Å": 0.26, "wavenumbers_cm-1": "81 83 91 168 183 184 275 305 367 562 616 669 704 759 816 820 845 1020 1027 1076 1098 1173 1313 1343 1372 1434 2915 2918 3113 3128", "poses_and_their_eV_above_it_on_the_structures_mesh": [["Sc to 4 Sc and 1 Si; C to 2 Sc; C to 1 Sc (×2)", 0.0], ["Sc to 4 Sc and 1 Si; C to 1 Sc (×2); H to 1 Sc", 0.08], ["Sc to 4 Sc and 1 Si; C to 1 Sc", 0.26]], "structure_Å": "Sc1 0.00 0.00 2.12; C2 1.75 -1.61 1.83; C3 2.28 -0.56 2.65; H4 3.10 0.14 2.40; C5 1.63 -0.54 3.92; H6 1.84 0.14 4.74; C7 0.67 -1.58 3.92; H8 0.01 -1.85 4.75; C9 0.75 -2.23 2.65; H10 0.11 -3.10 2.40; Si(s) 0.21 -0.19 -0.53; Sc(s) -2.46 -0.23 0.05; Sc(s) 0.03 2.47 0.05; Sc(s) 2.83 -0.40 0.15; Sc(s) 0.64 -2.79 0.15"}, "run_times": ["a search for a fragment's poses with the learned potential PET-MAD (74 atoms): 844 s on 16 vCPUs (Intel Xeon).", "relaxations with a learned potential, and not DFT (74 atoms): 25 s on one shared H100.", "rev-vdW-DF2 relaxation of a slab, 6 runs (64 to 74 atoms): 66 to 2,211 s each on 16 vCPUs (AMD EPYC, Intel Xeon).", "rev-vdW-DF2 single point on a slab, with a search for lower electronic states, 4 runs (64 to 74 atoms): 26 to 1,200 s each on 16 vCPUs (AMD EPYC, Intel Xeon).", "r²SCAN+rVV10 single point on a slab, with a search for lower electronic states, 2 runs (64 to 74 atoms): 99 to 298 s each on 16 vCPUs (AMD EPYC).", "optB88-vdW single point on a slab, with a search for lower electronic states, 2 runs (64 to 74 atoms): 34 to 608 s each on 16 vCPUs (AMD EPYC, Intel Xeon).", "RPBE single point on a slab, with a search for lower electronic states, 2 runs (64 to 74 atoms): 48 to 199 s each on 16 vCPUs (AMD EPYC, Intel Xeon).", "rev-vdW-DF2 force constants of an adsorbate by finite differences in the DFT code, 2 runs (74 atoms): 615 to 639 s each on 16 vCPUs (AMD EPYC)."]}